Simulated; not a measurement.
{"formula": "CuMnGeS4", "space_group": "Imma", "property": "phonon spectrum", "method": {"name": "harmonic phonons by finite displacements in r²SCAN", "program": "The DFT code for the forces and phonopy 4.13 for the interpolation, with our own scripts for the force constants and sums", "known_error": "In our tests on crystals that r²SCAN makes magnetic metals, the highest optical frequency at Γ, without any longitudinal shift, was typically 4% from the measured one and at worst 19% (12 crystals), but it gave a stable ferromagnet (hcp Co) a large imaginary mode in two programs."}, "notes": ["The force constants are from frozen waves at 5 distinct wavevectors, on a superlattice that is at least 14 Å across.", "The electrons are smeared by 0.15 eV, which weakens any anomaly that comes from the Fermi surface.", "The sums over the modes are given whether or not the crystal survives to each temperature, and leave out anharmonicity, thermal expansion, the electrons' part and the spins' part.", "The k-points can move a metal's low modes far: in our tests a denser mesh raised one by half in one metal, and made a large imaginary one real in another.", "An instability that the Fermi surface causes between the calculated wavevectors could be missed, as could a weak one to a uniform strain.", "The Debye temperature is that of a Debye spectrum with the same mean frequency, and can lie far from the usual one, which rests on the sound waves.", "The dispersion's lines are in the reciprocal axes of the conventional cell, and run from Γ up to the wave that doubles the primitive cell. A point with * is interpolated, which is least sure for the lowest branches, and can make a real mode imaginary.", "Wavevectors q are in the reciprocal axes of the conventional cell.", "The remaining notes are on the crystal's structure and ground state.", "Without a U, r²SCAN can turn an insulating sulfide or selenide with moments into a metal, as r²SCAN did GaV₄S₈ in our tests, though most such metals had no gap in HSE06 either.", "r²SCAN can give a metal moments that are too large, or that the real one lacks, and can choose the wrong order."], "values": {"has_imaginary_modes": false, "highest_frequency_cm-1": 381, "optical_frequencies_at_gamma_cm-1": [87, 92, 103, 105, 108, 108, 112, 115, 115, 141, 143, 155, 166, 199, 201, 205, 209, 215, 216, 232, 236, 239, 240, 245, 246, 263, 267, 268, 286, 289, 291, 294, 308, 315, 346, 348, 351, 365, 381], "frequencies_at_zone_boundary_cm-1": {"q = (0, 0, 1)": [52, 70, 84, 91, 92, 96, 109, 110, 112, 116, 129, 149, 151, 158, 161, 173, 174, 179, 183, 200, 207, 208, 221, 221, 225, 242, 248, 249, 251, 262, 263, 273, 274, 280, 317, 322, 331, 333, 339, 350, 351, 363], "q = (1/2, 0, 1/2)": [55, 60, 77, 83, 86, 106, 106, 111, 114, 117, 133, 134, 140, 170, 177, 187, 188, 191, 196, 197, 206, 212, 219, 221, 226, 234, 235, 246, 254, 269, 270, 272, 277, 280, 317, 324, 324, 327, 336, 350, 369, 371], "q = (0, 1/2, 1/2)": [65, 66, 67, 75, 99, 106, 113, 116, 119, 130, 139, 148, 151, 158, 161, 168, 180, 193, 194, 201, 218, 222, 227, 232, 237, 240, 244, 249, 255, 260, 269, 276, 276, 286, 299, 311, 324, 330, 343, 356, 356, 369], "q = (1/2, 1/2, 0)": [82, 82, 83, 83, 88, 88, 109, 109, 119, 119, 126, 126, 138, 138, 158, 158, 184, 184, 192, 192, 208, 208, 228, 228, 233, 233, 245, 245, 262, 262, 274, 274, 280, 280, 313, 313, 336, 336, 344, 344, 357, 357]}, "dispersion_cm-1": {"(ζ, 0, 0)": {"ζ = 0": [0, 0, 0, 87, 92, 103, 105, 107, 108, 112, 115, 115, 141, 143, 155, 166, 199, 201, 205, 209, 215, 216, 232, 236, 239, 240, 245, 246, 263, 267, 268, 286, 289, 291, 294, 308, 315, 346, 348, 351, 365, 381], "ζ = 1/2*": [48, 61, 77, 81, 97, 99, 99, 99, 107, 111, 114, 140, 140, 158, 173, 177, 190, 196, 203, 206, 207, 209, 212, 222, 225, 225, 227, 238, 259, 263, 267, 273, 279, 287, 313, 317, 327, 333, 341, 354, 365, 368], "ζ = 1": [52, 70, 84, 91, 92, 96, 109, 110, 112, 116, 129, 149, 151, 158, 161, 173, 174, 179, 183, 200, 207, 208, 221, 221, 225, 242, 248, 249, 251, 262, 263, 273, 274, 280, 317, 322, 331, 333, 339, 350, 351, 363]}, "(0, ζ, 0)": {"ζ = 0": [0, 0, 0, 87, 92, 103, 105, 107, 108, 112, 115, 115, 141, 143, 155, 166, 199, 201, 205, 209, 215, 216, 232, 236, 239, 240, 245, 246, 263, 267, 268, 286, 289, 291, 294, 308, 315, 346, 348, 351, 365, 381], "ζ = 1/2*": [50, 75, 78, 85, 99, 103, 104, 111, 113, 118, 129, 139, 142, 149, 168, 174, 182, 183, 196, 202, 205, 217, 227, 230, 233, 241, 246, 247, 259, 264, 267, 268, 272, 286, 311, 312, 321, 339, 345, 347, 359, 366], "ζ = 1": [52, 70, 84, 91, 92, 96, 109, 110, 112, 116, 129, 149, 151, 158, 161, 173, 174, 179, 183, 200, 207, 208, 221, 221, 225, 242, 248, 249, 251, 262, 263, 273, 274, 280, 317, 322, 331, 333, 339, 350, 351, 363]}, "(0, 0, ζ)": {"ζ = 0": [0, 0, 0, 87, 92, 103, 105, 107, 108, 112, 115, 115, 141, 143, 155, 166, 199, 201, 205, 209, 215, 216, 232, 236, 239, 240, 245, 246, 263, 267, 268, 286, 289, 291, 294, 308, 315, 346, 348, 351, 365, 381], "ζ = 1/2*": [51, 57, 81, 88, 90, 95, 109, 110, 114, 118, 125, 128, 145, 152, 164, 182, 195, 200, 202, 210, 214, 219, 222, 226, 232, 238, 246, 247, 258, 260, 272, 273, 283, 284, 303, 318, 321, 339, 344, 346, 366, 373], "ζ = 1": [52, 70, 84, 91, 92, 96, 109, 110, 112, 116, 129, 149, 151, 158, 161, 173, 174, 179, 183, 200, 207, 208, 221, 221, 225, 242, 248, 249, 251, 262, 263, 273, 274, 280, 317, 322, 331, 333, 339, 350, 351, 363]}}, "density_of_states": {"bin_width_cm-1": 20, "percent_of_modes": [0, 0, 1, 4, 7, 11, 5, 4, 5, 7, 8, 10, 5, 10, 3, 4, 5, 6, 4, 0]}, "mean_frequency_cm-1": 209, "mean_frequency_by_element_cm-1": {"Cu": 130, "Mn": 201, "Ge": 155, "S": 244}, "debye_temperature_of_the_mean_frequency_K": 400, "widest_gap_cm-1": 0, "zero_point_energy_meV_per_atom": 38.8, "vibrational_free_energy_meV_per_atom": {"50 K": 38, "100 K": 36, "200 K": 21, "298 K": -4, "600 K": -123, "1000 K": -338}, "vibrational_entropy_J_per_K_mol_atoms": {"50 K": 2.2, "100 K": 8.3, "200 K": 20.1, "298 K": 28.7, "600 K": 45.3, "1000 K": 57.8}, "isochoric_heat_capacity_J_per_K_mol_atoms": {"50 K": 5.0, "100 K": 13.0, "200 K": 20.4, "298 K": 22.7, "600 K": 24.3, "1000 K": 24.7}, "isochoric_specific_heat_at_298_K_J_per_g_K": 0.497, "mean_on_site_force_constant_N_per_m": {"Cu": 76, "Mn": 151, "Ge": 124, "S": 124}, "rms_displacement_along_one_axis_at_298_K_Å": {"Cu": 0.104, "Mn": 0.084, "Ge": 0.092, "S": 0.091}, "rms_displacement_along_one_axis_at_0_K_Å": {"Cu": 0.049, "Mn": 0.043, "Ge": 0.043, "S": 0.051}, "rms_displacement_by_axis_at_298_K_Å": {"Cu": {"a": 0.109, "b": 0.101, "c": 0.103}, "Mn": {"a": 0.084, "b": 0.088, "c": 0.079}, "Ge": {"a": 0.1, "b": 0.09, "c": 0.086}, "S": {"a": 0.096, "b": 0.089, "c": 0.089}}}, "structure": {"cell": {"a": 7.064, "b": 7.102, "c": 9.876}, "sites": [["Cu", "4e", 0, 0.25, 0.6307], ["Mn", "4c", 0.25, 0.25, 0.25], ["Ge", "4a", 0, 0, 0], ["S", "8h", 0, 0.0142, 0.2433], ["S", "8i", 0.2409, 0.25, 0.0081]], "relaxed_in": "r²SCAN", "starting_structure": "a calculated one from the Alexandria database"}, "ground_state": {"method": "r²SCAN", "program": "dft", "energy_above_hull_meV_per_atom": 52, "magnetic_order": "ferromagnetic"}, "notes_on_the_results": {"notes": ["The zone's boundary is listed only where a wave doubles the cell. The softest mode there has 88% of its kinetic energy on S and 11% on Cu. S moves furthest.", "The spectrum has no gap wider than 6 cm⁻¹.", "The forces are those of its calculated ferromagnetic order at 0 K."]}, "run_times": {"this_property": ["r²SCAN single point, 65 runs (spin-polarised): from 23 s (14 atoms, 6×6×6 k-mesh) to 2.9 min (28 atoms, 108 k-points) on 16 vCPUs, summing to 1.7 h.", "phonopy, phonon spectrum and thermal properties from given force constants (14 atoms): 2 s on 4 vCPUs (AMD EPYC).", "phonopy, phonon density of states from given force constants (14 atoms): 2 s on 4 vCPUs (AMD EPYC).", "phonopy, phonon dispersion from given force constants (14 atoms): 1 s on 4 vCPUs (AMD EPYC).", "Together these used 27 vCPU-hours."]}}